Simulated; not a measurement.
{"formula": "ErBiW2O9", "space_group": "Pnma", "property": "relaxed structure and ground state", "method": {"name": "vdW-DF3-opt2", "program": "VASP 6.6.1", "in_general": "The crystal is relaxed with density functional theory in VASP, a plane-wave PAW code, using vdW-DF3-opt2, a nonlocal van der Waals functional, with spin. DFT starts from a learned potential's guess (PET-MAD or PET-OMat) where that lies near the starting structure, and from the starting structure too where the guess goes far. A few collinear magnetic orders are tried wherever a moment survives, and the relaxation keeps the starting symmetry unless such an order lowers it. All this is at 0 K, for perfectly ordered crystals, without zero-point energy, spin–orbit coupling or a Hubbard U. VASP gives the energies, forces and stresses, and our own optimiser moves the atoms and the cell, with the stress corrected for the finite cutoff.", "caveats": ["Holding 4f in the core can leave false steps in formation energy against La and Lu, which keep it in the valence. We haven't measured them in vdW-DF3-opt2. A frozen 4f shell overstates the lanthanides' contraction. In our r²SCAN tests against measured cells, insulators' volumes were typically 2% too large with Pr or Nd and 1 to 2% too small with Dy to Tm, against 0.5% too large with Y, La or Lu.", "Spin–orbit coupling, which is left out, may narrow this gap. In our tests on 266 insulators with bismuth, pooled over methods from PBE and r²SCAN to hybrids and G₀W₀, it took 0.45 eV off the gap in the median, and up to 1.7.", "Our PAW files hold the 4f electrons of Er in the core, as those of a trivalent ion, so its 4f moments and levels are left out unless a method treats that shell by name."]}, "notes": ["Er is calculated as trivalent, with its 4f electrons held in the core, so their moment and levels are left out.", "Holding 4f in the core can leave false steps in formation energy against La and Lu, which keep it in the valence. We haven't measured them in vdW-DF3-opt2. A frozen 4f shell overstates the lanthanides' contraction. In our r²SCAN tests against measured cells, insulators' volumes were typically 2% too large with Pr or Nd and 1 to 2% too small with Dy to Tm, against 0.5% too large with Y, La or Lu."], "structure": {"cell": {"a": 31.977, "b": 5.646, "c": 3.924}, "sites": [["Er", "4c", 0.1678, 0.25, 0.2399], ["Bi", "4c", 0.028, 0.25, 0.7729], ["W", "4c", 0.2937, 0.25, 0.2964], ["W", "4c", 0.42, 0.25, 0.7899], ["O", "4c", 0.2384, 0.25, 0.2326], ["O", "4c", 0.2976, 0.25, 0.7542], ["O", "4c", 0.4261, 0.25, 0.2516], ["O", "8d", 0.0293, 0.5198, 0.244], ["O", "8d", 0.1143, 0.5, 0.2407], ["O", "8d", 0.1786, 0.0291, 0.7363]], "relaxed_in": "vdW-DF3-opt2", "starting_structure": "a calculated one from the Materials Project", "before_relaxation": {"space_group": "Pnma", "cell": {"a": 32.713, "b": 5.749, "c": 3.916}, "sites": [["Er", "4c", 0.1672, 0.25, 0.2399], ["Bi", "4c", 0.0267, 0.25, 0.7732], ["W", "4c", 0.2934, 0.25, 0.2684], ["W", "4c", 0.42, 0.25, 0.7629], ["O", "4c", 0.2382, 0.25, 0.2359], ["O", "4c", 0.2977, 0.25, 0.7479], ["O", "4c", 0.4267, 0.25, 0.2486], ["O", "8d", 0.0294, 0.5198, 0.2442], ["O", "8d", 0.1143, 0.5002, 0.2429], ["O", "8d", 0.1787, 0.0309, 0.7379]]}}, "values": {"volume_Å3_per_atom": 13.63, "density_g_per_cm3": 8.32, "formation_energy_eV_per_atom": -2.501, "band_gap_eV": 2.7, "least_direct_gap_eV": 3.0, "magnetic_order_without_4f_moments": "none"}, "notes_on_the_results": {"notes": ["Relaxed ErBiW₂O₉: space group Pnma, 52 atoms in the primitive cell, 13.63 Å³ per atom, 8.32 g/cm³", "Neighbours: Er has 7 O at 2.22 to 2.36 Å [2 more O at 3.03 Å]. Bi has 6 O (2 at 2.25, 2 at 2.40 and 2 at 2.57 Å). W1 has 5 O (4 at 1.78 to 1.82 and 1 at 2.13 Å) [WO₅ trigonal bipyramid]. W2 has 6 O (3 at 1.80 to 1.82 and 3 at 2.09 to 2.12 Å) [WO₆ octahedron, uneven bonds, angles 77 to 104°]. O1 and O5 have 1 W at 1.78 to 1.80 Å and 1 Er at 2.22 to 2.26 Å. O2 and O3 have 2 W (1 at 1.80 to 1.82 and 1 at 2.12 to 2.13 Å) (168 to 173° apart). O4 has 1 W at 2.09 Å and 3 Bi (1 at 2.25, 1 at 2.40 and 1 at 2.57 Å). O6 has 1 W at 1.82 Å and 2 Er at 2.34 and 2.36 Å. The shortest Bi–W distance is 3.46 Å, Er–W 3.54 Å, Bi–Bi 3.79 Å, Er–Er 3.92 Å and W–W 3.92 Å.", "Formation energy: −2.501 eV per atom, from hcp Er (space group P6_3/mmc), rhombohedral Bi (space group R-3m), bcc W (space group Im-3m) and O₂ molecules.", "Magnetism: no moments survive from a start with parallel spins. Er's 4f moment is left out, since its 4f electrons are held in the core.", "Band gap (vdW-DF3-opt2): 2.70 eV, indirect, from the zone-boundary point k = (0, 0.5, 0.5) to Γ. The least direct gap is 3.00 eV, at a point near k = (0, 0.22, 0). Spin–orbit coupling, which is left out, may narrow this gap. In our tests on 266 insulators with bismuth, pooled over methods from PBE and r²SCAN to hybrids and G₀W₀, it took 0.45 eV off the gap in the median, and up to 1.7. Here k is in the reciprocal axes of the conventional cell."]}, "run_times": {"this_calculation": ["The learned potential PET-OMat, first guess at the structure, which DFT may not use (52 atoms): 13 s on 4 vCPUs (AMD EPYC).", "VASP, vdW-DF3-opt2 single point, 2 runs (52 atoms): 18 min (36 k-points) and 19 min (18 k-points, spin-polarised, light settings) on 32 vCPUs (AMD EPYC).", "The learned potential PET-OMat, finite-difference Hessian to precondition DFT's relaxation (52 atoms): 21 s on 4 vCPUs (AMD EPYC).", "VASP, vdW-DF3-opt2 relaxation (52 atoms, 18 k-points, 8 steps): 71 min on 32 vCPUs (AMD EPYC).", "VASP, vdW-DF3-opt2 single point with band energies (52 atoms, 20 k-points, bands at 136 k-points): 2.4 h on 32 vCPUs (AMD EPYC).", "Together these used 133 vCPU-hours."]}}